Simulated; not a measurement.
{"formula": "LiPaVO5", "space_group": "C2/c", "property": "magnetic ordering temperature, exchange couplings and magnons", "method": {"name": "r²SCAN fit to collinear orders' energies, with a classical Monte Carlo", "program": "The DFT code and UppASD 6.0.2", "known_error": "On insulators in our tests, it came within a quarter of the measured ordering temperature for 8 of 17, and was mostly too high."}, "notes": ["The couplings are from the energies of collinear orders, with the relaxed crystal held. 19 runs were made, in cells of up to 32 atoms. The k-meshes have 40 to 75 points.", "The Curie–Weiss temperature is much rougher than an ordering temperature, and can have the wrong sign where couplings compete.", "A coupling's neighbours are the number of such pairs that an atom of its first site has, on average.", "With the same couplings, quantum spins S would have mean-field and Curie–Weiss temperatures (S + 1)/S times as large as these classical ones.", "The values leave out spin–orbit coupling.", "The remaining notes are on the crystal's structure and ground state.", "Few compounds of Pa have been made, so a missing competing phase is likelier than usual.", "r²SCAN can choose the wrong magnetic order, or give one to a crystal that really has none."], "caution": "The crystal's structure or ground state is in some doubt; see the notes after the results.", "structure": {"cell": {"a": 8.289, "b": 8.486, "c": 8.085, "beta": 121.85}, "sites": [["Li", "4e", 0, 0.3184, 0.25], ["Pa", "4a", 0, 0, 0], ["V", "4e", 0, 0.6338, 0.25], ["O", "4e", 0, 0.0887, 0.25], ["O", "8f", 0.0034, 0.2489, 0.9321], ["O", "8f", 0.1891, 0.4934, 0.3345]], "relaxed_in": "r²SCAN", "starting_structure": "a calculated one from the Alexandria database"}, "values": {"curie_temperature_K": 23, "mean_field_temperature_K": 30, "curie_weiss_temperature_K": 30, "model_keeps_the_order": true, "magnon_bandwidth_meV": 23, "spin_wave_stiffness_meV_Å2": 75, "exchange_stiffness_pJ_per_m": 0.25, "mean_spins_with_what_they_induce_μB": {"V": 1.0}, "chief_couplings": [{"pair": "V–V", "distance_Å": 4.44, "neighbours": 2, "J_meV": 0.88}, {"pair": "V–V", "distance_Å": 4.64, "neighbours": 2, "J_meV": 0.08}, {"pair": "V–V", "distance_Å": 5.93, "neighbours": 4, "J_meV": 0.82}, {"pair": "V–V", "distance_Å": 7.41, "neighbours": 2, "J_meV": 1.1}, {"pair": "V–V", "distance_Å": 7.42, "neighbours": 2, "J_meV": 0.03}, {"pair": "V–V", "distance_Å": 7.96, "neighbours": 2, "J_meV": 0.02}, {"pair": "V–V", "distance_Å": 8.08, "neighbours": 2, "J_meV": 0.03}, {"pair": "V–V", "distance_Å": 8.08, "neighbours": 4, "J_meV": 0.01}, {"pair": "V–V", "distance_Å": 8.29, "neighbours": 2, "J_meV": 0.04}]}, "ground_state": {"method": "r²SCAN", "program": "dft", "energy_above_hull_meV_per_atom": 118, "magnetic_order": "ferromagnetic"}, "notes_on_the_results": {"notes": ["They are fitted to E = −Σ J e·e over pairs of unit vectors, so a positive J favours parallel spins. There are 9 couplings, out to 8.3 Å, which take in those of longer bonds. The fit has no separate term for 2 bonds within that reach, the shortest at 7.41 Å, so their couplings are either missing or taken in by others. The fit misses the energies by 0.01 meV per spin, where those energies span 5.7 meV per spin.", "All of one atom's couplings add up to: V +7.64 meV.", "In the model this order is stable against every small turn, so no spiral, canting or other order lies lower.", "The magnons are from linear spin-wave theory without anisotropy. Their stiffness is the geometric mean of three principal values that run from 30 to 180 meV Å².", "The remaining notes are on the crystal's structure and ground state.", "Without a U, the gap in r²SCAN of a compound with moments on an open d shell can be several times too narrow."]}, "run_times": {"this_property": ["r²SCAN single point, 19 runs (spin-polarised): from 8 s (16 atoms, 75 k-points) to 84 s (32 atoms, 40 k-points) on 16 vCPUs, summing to 13 min.", "UppASD, classical Heisenberg Monte Carlo temperature scan with the model's ground state and spin waves (2 spins and 22 couplings per cell, supercells of some thousands of spins): 14 s on 16 vCPUs (Intel Xeon).", "Together these used 3.5 vCPU-hours."]}}